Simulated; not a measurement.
{"material": "amorphous SiO₂/largely crystalline HfO₂ with an oxide layer of B", "family": "dipole layers between amorphous silica and largely crystalline hafnia", "design": {"dopant": "B", "codopant": null, "share": 50}, "added_cations_1e14_per_cm2": {"B": 7.26}, "method": "Learned potentials made this structure. NEP89 quenched the two films, and PET-MAD relaxed them, and then, with every mass set to 25 u, melted the middle of the stack at 5000 K, held it at 3200 K for 4.5 ps, cooled it to 1400 K in 9 ps and then to 100 K, and relaxed it. r²SCAN at 500 eV (PAW, Γ point, dipole correction) then relaxed it for up to 12 steps, towards 0.12 eV/Å. Atoms tagged 0 stayed where the potentials put them, and those tagged 2 moved as one body. A threshold shift is the vacuum step of a blank, which is the same stack with a layer of HfO₂, less this stack's.", "check_against_measurements": "This method missed its check: for six elements, differences between mean shifts were 0.32 V off, where 0.25 was allowed and predicting no change gives 0.44. That supports a large change's direction, and not its size. The other quantities are unchecked. No measured shift was compared for B.", "limits": "There is no silicon channel, gate metal or fixed charge, and the layer was put at the interface by hand. The potentials have no explicit long-range electrostatics. PET-MAD's energies favour large dipoles more than r²SCAN's do, so it probably exaggerates differences between layers. The slab's free faces can set its gap.", "note": "This is one small glass. Its step scatters by about 0.8 V from glass to glass, so only the mean of many is a prediction. A state's shares are as the DFT code divides it among the atoms, and another division would give other shares.", "caution": "Some of these results are doubtful; see the notes after them.", "zero_of_the_shifts": "The blank only adds HfO₂ to HfO₂, which should shift nothing, yet its vacuum step lies 0.26 ± 0.05 V from that of the stack with no layer, for an unknown cause. So the zero of these shifts is unsure by about that much, and those from the blank were mostly more negative than the measured ones. This layer's mean shift is negative from the blank and positive from the stack with no layer, so the calculation doesn't show which way it moves a threshold.", "threshold_shift_of_all_cells_V": {"mean": -0.07, "standard_error": 0.08, "cells": 127, "mean_from_the_stack_with_no_layer": 0.189}, "r2SCAN": {"vacuum_step_hafnia_less_silica_eV": -1.386, "slab_gap_eV": 4.25, "highest_filled_state_shares": {"O": 0.93, "Si": 0.0, "Hf": 0.05, "B": 0.01}, "lowest_empty_state_shares": {"O": 0.39, "Si": 0.0, "Hf": 0.61, "B": 0.0}, "threshold_shift_V": 0.652, "largest_force_left_eV_per_angstrom": 0.104, "dopants": {"B": {"effective_coordination_number": 2.96, "oxygen_bond_angstrom": 1.377, "share_of_its_oxygens_on_Si": 0.29, "share_of_its_oxygens_on_Hf": 0.62}}, "Si_O_Si_bridges": 45, "oxygens_on_one_Si": 6, "O_O_bonds": 0}, "structure_from_the_learned_potentials": {"cell_angstrom": [10.5, 10.5, 29.0], "elements": "O O Si O O O O O O O Si O O O Si Si O O Si Si O O Si Si O O Si O Si Si O Si Si Si Si Si O Si Si O Si O Si O O O O O Si O O O O O O Si O O O O O O O Si O O Si O O O O O O Hf Hf Hf O O O Hf O O O O O Hf O O O Hf Hf Hf O O O Hf O O O O O Hf O O O O O O O Hf O O O O Hf O Hf O O Hf Hf O O O Hf O O O O O Hf O Hf Hf Hf Hf O Hf O O O Hf O Hf B B O O B O O O O O O O B O B O B B O B", "tags": "10100010110100101111011010000011100011111111101011110000100000100001011122112221211122111112122221211212212122121111121221112222222111121112222111111111111111111111", "positions_angstrom": [[8.57, 8.993, 10.207], [10.096, 2.97, 6.278], [1.389, 10.03, 11.526], [10.276, 7.886, 8.401], [8.275, 9.634, 7.758], [0.673, 5.413, 7.519], [8.511, 5.451, 10.286], [6.567, 9.819, 5.613], [1.16, 6.338, 10.012], [0.234, 0.432, 12.208], [7.968, 6.648, 6.627], [5.447, 5.119, 13.827], [10.433, 0.871, 7.822], [6.603, 4.826, 8.619], [5.918, 6.008, 12.574], [10.237, 1.318, 6.268], [3.93, 3.056, 13.741], [9.29, 2.5, 13.034], [7.901, 2.191, 12.251], [1.545, 4.936, 10.749], [8.426, 7.992, 5.771], [3.244, 2.443, 11.351], [5.47, 3.5, 13.959], [3.906, 7.888, 8.177], [7.334, 6.65, 12.969], [9.047, 0.356, 5.643], [1.273, 0.52, 8.653], [5.052, 3.951, 6.797], [8.095, 9.594, 6.145], [8.754, 8.41, 8.709], [6.103, 4.988, 11.305], [5.322, 8.039, 10.805], [3.061, 2.757, 9.784], [2.573, 0.771, 6.113], [4.541, 2.48, 7.248], [5.128, 10.182, 6.278], [2.88, 10.472, 12.155], [0.031, 1.544, 13.397], [7.762, 9.544, 11.534], [4.851, 7.172, 12.117], [6.915, 5.585, 10.02], [6.159, 9.32, 11.31], [2.679, 3.152, 12.713], [2.59, 4.298, 9.661], [2.27, 4.682, 12.214], [2.347, 10.496, 7.549], [5.796, 3.256, 15.592], [4.578, 6.407, 8.028], [9.249, 3.999, 10.218], [0.169, 4.09, 10.976], [6.419, 7.122, 10.06], [8.183, 2.946, 10.822], [7.896, 7.128, 8.196], [5.435, 1.147, 6.96], [3.135, 2.264, 6.452], [9.962, 4.317, 7.24], [6.549, 2.792, 12.972], [4.354, 2.448, 8.854], [2.32, 7.533, 7.938], [6.473, 6.124, 6.27], [8.878, 5.3, 6.517], [1.109, 0.936, 5.432], [4.152, 8.381, 9.728], [0.96, 6.769, 8.413], [9.624, 3.639, 8.687], [4.681, 8.892, 7.163], [5.628, 5.337, 7.42], [1.799, 1.898, 9.271], [3.78, 10.468, 5.354], [1.654, 8.631, 12.417], [1.426, 2.388, 13.443], [1.164, 9.99, 9.921], [5.806, 5.665, 21.636], [7.061, 2.163, 23.217], [6.318, 1.064, 16.276], [6.004, 9.299, 19.46], [8.529, 5.667, 21.822], [5.806, 2.164, 21.635], [5.769, 0.414, 23.592], [8.787, 3.891, 18.198], [5.767, 7.42, 23.591], [4.681, 0.415, 19.964], [4.611, 3.913, 19.867], [8.372, 10.433, 16.413], [0.514, 3.916, 23.583], [9.645, 7.415, 22.11], [10.067, 0.781, 14.803], [1.714, 7.313, 19.744], [3.272, 9.222, 14.208], [1.101, 9.203, 19.588], [1.452, 8.941, 16.454], [7.063, 9.162, 23.217], [10.112, 5.308, 17.876], [3.281, 2.166, 21.831], [5.809, 9.16, 21.634], [9.643, 3.915, 22.109], [0.515, 0.415, 23.584], [9.91, 2.128, 18.08], [8.531, 9.164, 21.823], [2.641, 9.169, 18.226], [5.305, 4.813, 17.469], [4.393, 7.418, 22.121], [10.035, 0.384, 20.013], [8.21, 7.414, 23.64], [2.955, 3.916, 23.643], [5.146, 7.423, 19.79], [5.767, 3.918, 23.592], [7.417, 1.928, 17.84], [8.208, 3.915, 23.636], [1.806, 9.164, 23.217], [9.931, 3.88, 20.032], [0.513, 7.415, 23.584], [2.056, 0.543, 19.8], [0.271, 8.243, 15.049], [6.099, 2.144, 19.481], [4.817, 2.127, 17.81], [0.864, 2.221, 19.494], [0.557, 5.659, 21.627], [7.26, 0.446, 19.807], [1.807, 5.663, 23.216], [7.062, 5.665, 23.217], [2.048, 7.095, 16.682], [4.928, 0.352, 15.008], [7.687, 6.385, 19.006], [9.644, 0.416, 22.111], [3.278, 9.168, 21.831], [2.954, 0.416, 23.646], [3.279, 5.667, 21.83], [0.554, 2.163, 21.629], [8.21, 0.414, 23.638], [4.395, 0.416, 22.122], [2.263, 2.11, 17.883], [0.664, 5.693, 19.502], [8.805, 0.305, 18.401], [5.934, 5.547, 19.48], [4.395, 3.918, 22.12], [7.692, 1.351, 14.809], [3.46, 0.478, 18.226], [1.958, 4.113, 19.374], [0.556, 9.161, 21.629], [8.527, 2.164, 21.823], [1.808, 2.165, 23.215], [2.953, 7.416, 23.644], [3.374, 3.791, 17.941], [8.439, 7.497, 19.21], [8.473, 7.386, 13.156], [0.815, 5.892, 15.04], [2.417, 4.787, 16.531], [6.234, 4.254, 16.583], [7.834, 0.615, 11.877], [7.204, 3.864, 19.564], [5.519, 10.093, 17.656], [0.069, 9.503, 17.841], [7.935, 8.737, 18.837], [9.535, 6.737, 13.706], [9.643, 7.42, 19.895], [8.762, 0.681, 15.295], [2.861, 10.483, 16.108], [0.065, 6.982, 14.594], [8.456, 8.708, 12.758], [3.74, 10.243, 15.072], [2.711, 9.363, 12.979], [7.535, 4.473, 16.706], [1.748, 5.908, 16.071]]}, "structure_after_r2SCAN": {"cell_angstrom": [10.5, 10.5, 29.0], "elements": "O O Si O O O O O O O Si O O O Si Si O O Si Si O O Si Si O O Si O Si Si O Si Si Si Si Si O Si Si O Si O Si O O O O O Si O O O O O O Si O O O O O O O Si O O Si O O O O O O Hf Hf Hf O O O Hf O O O O O Hf O O O Hf Hf Hf O O O Hf O O O O O Hf O O O O O O O Hf O O O O Hf O Hf O O Hf Hf O O O Hf O O O O O Hf O Hf Hf Hf Hf O Hf O O O Hf O Hf B B O O B O O O O O O O B O B O B B O B", "tags": "10100010110100101111011010000011100011111111101011110000100000100001011122112221211122111112122221211212212122121111121221112222222111121112222111111111111111111111", "positions_angstrom": [[8.564, 8.955, 10.208], [10.096, 2.97, 6.278], [1.381, 10.006, 11.435], [10.276, 7.886, 8.401], [8.275, 9.634, 7.758], [0.673, 5.413, 7.519], [8.516, 5.46, 10.286], [6.567, 9.819, 5.613], [1.167, 6.341, 10.006], [0.289, 0.509, 12.054], [7.968, 6.648, 6.627], [5.472, 5.086, 13.781], [10.433, 0.871, 7.822], [6.603, 4.826, 8.619], [5.904, 6.01, 12.541], [10.237, 1.318, 6.268], [3.943, 3.051, 13.709], [9.311, 2.517, 12.976], [7.923, 2.155, 12.198], [1.548, 4.936, 10.728], [8.426, 7.992, 5.771], [3.278, 2.45, 11.342], [5.494, 3.464, 13.838], [3.906, 7.888, 8.177], [7.291, 6.701, 12.928], [9.047, 0.356, 5.643], [1.273, 0.52, 8.653], [5.052, 3.951, 6.797], [8.095, 9.594, 6.145], [8.754, 8.41, 8.709], [6.102, 4.989, 11.279], [5.316, 8.037, 10.798], [3.065, 2.751, 9.779], [2.573, 0.771, 6.113], [4.541, 2.48, 7.248], [5.128, 10.182, 6.278], [2.905, 10.367, 12.04], [0.071, 1.569, 13.279], [7.774, 9.517, 11.529], [4.809, 7.151, 12.084], [6.923, 5.594, 10.007], [6.167, 9.293, 11.342], [2.7, 3.178, 12.681], [2.572, 4.281, 9.633], [2.302, 4.703, 12.179], [2.347, 10.496, 7.549], [5.928, 3.133, 15.408], [4.578, 6.407, 8.028], [9.253, 4.007, 10.214], [0.175, 4.095, 10.971], [6.409, 7.124, 10.048], [8.197, 2.934, 10.782], [7.896, 7.128, 8.196], [5.435, 1.147, 6.96], [3.135, 2.264, 6.452], [9.962, 4.317, 7.24], [6.539, 2.75, 12.84], [4.354, 2.448, 8.854], [2.32, 7.533, 7.938], [6.473, 6.124, 6.27], [8.878, 5.3, 6.517], [1.109, 0.936, 5.432], [4.154, 8.399, 9.721], [0.96, 6.769, 8.413], [9.624, 3.639, 8.687], [4.681, 8.892, 7.163], [5.628, 5.337, 7.42], [1.801, 1.865, 9.322], [3.78, 10.468, 5.354], [1.567, 8.603, 12.324], [1.452, 2.41, 13.396], [1.147, 9.921, 9.846], [6.041, 5.52, 21.324], [7.296, 2.018, 22.906], [6.424, 0.896, 16.018], [6.21, 9.153, 19.152], [8.764, 5.522, 21.511], [6.042, 2.019, 21.323], [6.004, 0.269, 23.28], [8.988, 3.751, 17.89], [6.002, 7.275, 23.28], [4.896, 0.262, 19.665], [4.831, 3.769, 19.573], [8.467, 10.262, 16.143], [0.749, 3.771, 23.272], [9.88, 7.27, 21.798], [10.152, 0.7, 14.623], [1.934, 7.157, 19.437], [3.214, 9.117, 14.103], [1.293, 9.033, 19.272], [1.654, 8.806, 16.136], [7.298, 9.017, 22.906], [10.316, 5.16, 17.567], [3.516, 2.021, 21.52], [6.044, 9.015, 21.322], [9.878, 3.77, 21.798], [0.75, 0.27, 23.273], [10.096, 1.976, 17.773], [8.766, 9.019, 21.512], [2.835, 9.015, 17.915], [5.466, 4.713, 17.212], [4.628, 7.273, 21.81], [10.238, 0.247, 19.704], [8.445, 7.268, 23.328], [3.19, 3.77, 23.332], [5.363, 7.283, 19.508], [6.002, 3.773, 23.281], [7.585, 1.79, 17.523], [8.443, 3.77, 23.324], [2.041, 9.019, 22.905], [10.142, 3.734, 19.714], [0.748, 7.27, 23.273], [2.248, 0.382, 19.52], [0.336, 8.093, 14.881], [6.299, 2.015, 19.18], [4.987, 1.968, 17.532], [1.05, 2.067, 19.19], [0.792, 5.514, 21.316], [7.461, 0.306, 19.492], [2.042, 5.518, 22.904], [7.297, 5.52, 22.905], [2.226, 6.952, 16.375], [5.013, 0.234, 14.706], [7.908, 6.245, 18.705], [9.879, 0.271, 21.8], [3.514, 9.023, 21.52], [3.19, 0.271, 23.335], [3.514, 5.522, 21.518], [0.789, 2.018, 21.318], [8.445, 0.269, 23.327], [4.63, 0.271, 21.811], [2.44, 1.989, 17.632], [0.879, 5.546, 19.188], [9.002, 0.162, 18.094], [6.151, 5.417, 19.181], [4.63, 3.773, 21.808], [7.746, 1.097, 14.477], [3.62, 0.339, 17.97], [2.174, 3.986, 19.098], [0.791, 9.016, 21.318], [8.762, 2.019, 21.511], [2.043, 2.02, 22.904], [3.188, 7.27, 23.333], [3.546, 3.663, 17.65], [8.652, 7.363, 18.899], [8.477, 7.36, 13.104], [0.887, 5.745, 14.801], [2.541, 4.641, 16.256], [6.398, 4.137, 16.348], [7.891, 0.595, 11.776], [7.413, 3.729, 19.261], [5.679, 9.928, 17.35], [0.264, 9.368, 17.532], [8.139, 8.597, 18.538], [9.519, 6.627, 13.591], [9.865, 7.297, 19.574], [8.835, 0.499, 15.022], [2.976, 10.493, 15.898], [0.104, 6.84, 14.423], [8.497, 8.697, 12.75], [3.81, 10.191, 14.858], [2.671, 9.27, 12.861], [7.699, 4.359, 16.441], [1.863, 5.764, 15.796]]}, "notes_on_the_results": {"known_limit": "The melt's height was fixed by an assumed volume for each oxide, mostly near its crystal's, so the added thickness largely repeats that input, and says little about which volumes suit a glass. Also, the blank's own HfO₂ opens about two Si–O–Si bridges a cell, and leaves about four more oxygens on one Si, so a gain in bridges against the blank needn't mean that a layer makes any. "}, "run_times": ["melt and quench of 2 cells with the learned potential PET-MAD, 64 runs (164 atoms): 2,351 to 4,803 s each on 4 vCPUs (AMD EPYC, Intel Xeon).", "r²SCAN relaxation, 128 runs (164 atoms): 96 to 655 s each on 16 vCPUs (AMD EPYC, Intel Xeon).", "HSE06 single point, 4 runs (164 atoms): 414 to 902 s each on 16 vCPUs (AMD EPYC, Intel Xeon)."]}